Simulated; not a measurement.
{"material": "amorphous SiO₂/largely crystalline HfO₂ with an oxide layer of 75% In and 25% Ta", "family": "dipole layers between amorphous silica and largely crystalline hafnia", "design": {"dopant": "Ta", "codopant": "In", "share": 75}, "added_cations_1e14_per_cm2": {"In": 5.44, "Ta": 1.81}, "method": "Learned potentials made this structure. NEP89 quenched the two films, and PET-MAD relaxed them, and then, with every mass set to 25 u, melted the middle of the stack at 5000 K, held it at 3200 K for 4.5 ps, cooled it to 1400 K in 9 ps and then to 100 K, and relaxed it. r²SCAN at 500 eV (PAW, Γ point, dipole correction) then relaxed it for up to 12 steps, towards 0.12 eV/Å. Atoms tagged 0 stayed where the potentials put them, and those tagged 2 moved as one body. The undoped stacks' and crystalline oxides' values were calculated beforehand in the DFT code, with the same PAW files. A threshold shift is the vacuum step of a blank, which is the same stack with a layer of HfO₂, less this stack's.", "check_against_measurements": "This method missed its check: for six elements, differences between mean shifts were 0.32 V off, where 0.25 was allowed and predicting no change gives 0.44. That supports a large change's direction, and not its size. The other quantities are unchecked. No measured shift was compared for In.", "limits": "There is no silicon channel, gate metal or fixed charge, and the layer was put at the interface by hand. The potentials have no explicit long-range electrostatics. PET-MAD's energies favour large dipoles more than r²SCAN's do, so it probably exaggerates differences between layers. The slab's free faces can set its gap. The melt's height is fixed by an assumed volume for each oxide, which the added thickness mostly repeats.", "note": "This is one small glass. Its step scatters from glass to glass by 0.6 to 1.2 V, depending on the layer, so only the mean of many is a prediction. A state's shares are as the DFT code divides it among the atoms, and another division would give other shares.", "zero_of_the_shifts": "The blank only adds HfO₂ to HfO₂, which should shift nothing, yet its vacuum step lies 0.26 ± 0.05 V from that of the stack with no layer, for an unknown cause. So the zero of these shifts is unsure by about that much, and those from the blank were mostly more negative than the measured ones. This layer's mean shift is negative from the blank and positive from the stack with no layer, so the calculation doesn't show which way it moves a threshold.", "threshold_shift_of_all_cells_V": {"mean": -0.159, "standard_error": 0.066, "cells": 127, "mean_from_the_stack_with_no_layer": 0.106}, "r2SCAN": {"vacuum_step_hafnia_less_silica_eV": -1.515, "slab_gap_eV": 3.234, "highest_filled_state_shares": {"O": 0.95, "Si": 0.0, "Hf": 0.05, "In": 0.0, "Ta": 0.0}, "lowest_empty_state_shares": {"O": 0.52, "Si": 0.04, "Hf": 0.06, "In": 0.36, "Ta": 0.02}, "threshold_shift_V": -0.409, "largest_force_left_eV_per_angstrom": 0.082, "dopants": {"In": {"effective_coordination_number": 4.67, "oxygen_bond_angstrom": 2.125, "share_of_its_oxygens_on_Si": 0.46, "share_of_its_oxygens_on_Hf": 0.54}, "Ta": {"effective_coordination_number": 5.01, "oxygen_bond_angstrom": 1.959, "share_of_its_oxygens_on_Si": 0.3, "share_of_its_oxygens_on_Hf": 0.4}}, "Si_O_Si_bridges": 41, "oxygens_on_one_Si": 14, "O_O_bonds": 0}, "structure_from_the_learned_potentials": {"cell_angstrom": [10.5, 10.5, 29.0], "elements": "O O O O O Si O Si O O O O Si O Si O Si O Si O O O O Si O Si Si Si O Si O O O Si O Si Si O Si Si O O Si O O Si O Si O O O O O O O Si Si O O O O Si O O O O O O Si O O Si O O O O Hf O Hf Hf Hf Hf O O O O O O O Hf O O O O O O Hf O Hf Hf O O O O O O Hf O O O O Hf O Hf O O O Hf O Hf O O O O Hf O O O O O Hf Hf Hf O O Hf Hf O O Hf O Hf Hf Hf O O O O In O O O O In In O O Ta Ta O In O In O O In", "tags": "1110100010101001100111111110100100011111110100100011001110100000010000101121112222212122212111212212111121221121212122222211221222121111121121121111111111111111111111", "positions_angstrom": [[3.719, 2.057, 9.921], [2.564, 7.742, 9.866], [5.416, 0.2, 10.412], [7.817, 4.798, 7.947], [9.73, 3.835, 12.207], [1.522, 1.25, 6.196], [5.402, 3.393, 7.69], [4.64, 0.647, 6.327], [9.202, 7.525, 12.016], [2.52, 8.545, 5.376], [4.314, 4.501, 9.769], [1.077, 5.396, 6.677], [4.28, 0.651, 9.349], [9.558, 6.74, 7.908], [8.636, 4.002, 6.791], [9.56, 0.875, 9.168], [2.769, 7.638, 11.477], [3.071, 0.876, 6.082], [10.462, 2.067, 8.55], [3.563, 8.861, 12.12], [7.122, 3.842, 18.678], [7.766, 6.814, 9.845], [2.177, 5.122, 13.87], [0.048, 4.123, 10.798], [10.131, 0.398, 11.825], [10.471, 7.57, 12.984], [6.282, 1.125, 11.416], [1.106, 8.886, 6.094], [9.219, 8.408, 16.735], [4.436, 5.568, 5.695], [0.708, 10.421, 5.633], [1.395, 4.799, 11.355], [4.964, 9.688, 5.694], [10.241, 6.297, 6.489], [1.336, 2.779, 5.591], [5.983, 5.67, 14.793], [2.684, 4.984, 12.336], [7.802, 1.268, 10.979], [4.357, 3.247, 10.812], [9.07, 0.308, 10.613], [3.549, 6.25, 11.849], [9.607, 5.042, 9.893], [2.011, 4.146, 6.223], [8.476, 9.326, 10.33], [1.316, 8.785, 7.72], [4.153, 4.334, 8.175], [3.547, 3.626, 12.143], [5.995, 3.208, 6.166], [0.04, 7.7, 5.711], [4.352, 5.691, 7.316], [1.289, 7.38, 12.088], [1.607, 7.632, 15.791], [7.597, 3.036, 6.06], [9.241, 5.176, 5.822], [2.995, 10.207, 9.277], [1.378, 9.101, 15.067], [7.972, 7.945, 11.029], [9.753, 3.099, 7.532], [6.181, 4.558, 15.964], [5.626, 4.54, 5.301], [3.855, 8.33, 7.615], [4.02, 8.399, 5.985], [4.667, 7.1, 5.249], [5.421, 1.825, 5.562], [1.115, 1.322, 7.741], [5.813, 2.712, 11.354], [2.792, 3.655, 7.576], [5.012, 0.698, 7.912], [2.661, 8.774, 8.637], [3.067, 4.83, 5.181], [6.647, 8.085, 11.89], [8.626, 5.834, 8.877], [8.022, 1.775, 16.422], [8.202, 1.876, 13.624], [2.205, 2.049, 23.818], [0.692, 2.502, 14.84], [3.905, 10.058, 19.67], [6.264, 5.04, 13.327], [7.454, 8.447, 23.391], [2.203, 5.86, 22.295], [0.454, 8.448, 23.393], [0.454, 3.196, 23.393], [7.455, 6.974, 22.003], [2.212, 0.754, 20.136], [0.454, 9.698, 21.808], [4.321, 9.954, 17.762], [0.455, 1.725, 22.003], [5.705, 7.302, 23.817], [0.455, 4.448, 21.81], [7.252, 8.464, 16.353], [9.202, 9.741, 23.764], [7.519, 10.062, 17.838], [10.423, 1.858, 17.433], [5.204, 8.434, 19.826], [9.203, 2.049, 23.816], [9.158, 5.704, 20.23], [3.955, 8.446, 23.394], [7.453, 1.724, 22.002], [7.832, 3.782, 16.63], [5.703, 5.86, 22.295], [8.738, 5.41, 17.479], [3.145, 3.979, 16.219], [1.497, 3.432, 18.546], [8.332, 10.046, 15.154], [2.204, 7.3, 23.819], [5.725, 9.538, 15.149], [5.703, 0.611, 22.292], [9.204, 7.3, 23.818], [8.889, 8.403, 19.95], [9.068, 0.869, 20.159], [3.952, 4.446, 21.812], [0.346, 8.474, 19.714], [7.454, 9.697, 21.807], [4.032, 0.228, 16.035], [3.952, 9.696, 21.81], [2.596, 1.435, 16.795], [2.202, 9.742, 23.767], [2.203, 0.611, 22.293], [0.454, 6.975, 22.004], [9.204, 0.612, 22.292], [5.704, 2.051, 23.817], [5.703, 4.492, 23.769], [0.192, 10.074, 18.561], [0.449, 6.788, 18.607], [7.454, 3.196, 23.393], [3.954, 1.724, 22.004], [5.25, 1.666, 15.549], [3.954, 6.973, 22.007], [7.452, 4.447, 21.81], [2.201, 4.491, 23.77], [7.5, 5.847, 19.136], [9.204, 5.861, 22.294], [7.101, 9.266, 19.629], [4.421, 6.22, 14.897], [2.555, 8.445, 19.714], [0.444, 1.556, 19.396], [3.89, 6.838, 19.528], [9.203, 4.49, 23.766], [5.788, 0.445, 20.165], [9.354, 0.102, 16.96], [5.704, 9.742, 23.766], [0.509, 4.938, 19.594], [6.9, 0.919, 14.809], [3.954, 3.196, 23.394], [0.486, 10.341, 15.7], [8.75, 4.24, 14.918], [3.508, 6.377, 17.594], [0.479, 2.878, 9.868], [7.881, 2.636, 20.092], [6.02, 0.486, 12.889], [2.28, 5.736, 20.225], [5.659, 5.878, 20.092], [0.934, 4.979, 16.229], [7.809, 3.814, 13.038], [10.201, 6.659, 16.518], [2.838, 9.713, 14.78], [6.909, 6.964, 15.125], [1.523, 2.891, 16.63], [2.875, 5.79, 15.925], [9.851, 3.241, 19.78], [5.307, 8.95, 13.092], [6.937, 7.522, 18.144], [10.071, 0.79, 13.827], [10.189, 6.506, 14.173], [0.352, 8.977, 13.759], [0.173, 4.454, 14.128]]}, "structure_after_r2SCAN": {"cell_angstrom": [10.5, 10.5, 29.0], "elements": "O O O O O Si O Si O O O O Si O Si O Si O Si O O O O Si O Si Si Si O Si O O O Si O Si Si O Si Si O O Si O O Si O Si O O O O O O O Si Si O O O O Si O O O O O O Si O O Si O O O O Hf O Hf Hf Hf Hf O O O O O O O Hf O O O O O O Hf O Hf Hf O O O O O O Hf O O O O Hf O Hf O O O Hf O Hf O O O O Hf O O O O O Hf Hf Hf O O Hf Hf O O Hf O Hf Hf Hf O O O O In O O O O In In O O Ta Ta O In O In O O In", "tags": "1110100010101001100111111110100100011111110100100011001110100000010000101121112222212122212111212212111121221121212122222211221222121111121121121111111111111111111111", "positions_angstrom": [[3.695, 2.056, 9.916], [2.524, 7.709, 9.828], [5.377, 0.163, 10.362], [7.817, 4.798, 7.947], [9.601, 3.753, 12.138], [1.522, 1.25, 6.196], [5.402, 3.393, 7.69], [4.64, 0.647, 6.327], [9.033, 7.512, 11.945], [2.52, 8.545, 5.376], [4.312, 4.498, 9.773], [1.077, 5.396, 6.677], [4.246, 0.654, 9.326], [9.558, 6.74, 7.908], [8.636, 4.002, 6.791], [9.516, 0.882, 9.112], [2.635, 7.602, 11.443], [3.071, 0.876, 6.082], [10.462, 2.067, 8.55], [3.387, 8.84, 12.106], [6.767, 3.79, 18.49], [7.69, 6.801, 9.767], [2.016, 5.044, 13.83], [-0.022, 4.081, 10.786], [10.063, 0.365, 11.748], [10.316, 7.51, 12.882], [6.235, 1.078, 11.366], [1.106, 8.886, 6.094], [8.963, 8.31, 16.62], [4.436, 5.568, 5.695], [0.708, 10.421, 5.633], [1.321, 4.736, 11.349], [4.964, 9.688, 5.694], [10.241, 6.297, 6.489], [1.336, 2.779, 5.591], [5.772, 5.608, 14.618], [2.597, 4.938, 12.324], [7.745, 1.246, 10.912], [4.328, 3.244, 10.811], [9.009, 0.285, 10.534], [3.423, 6.231, 11.852], [9.585, 5.048, 9.897], [2.011, 4.146, 6.223], [8.392, 9.318, 10.237], [1.316, 8.785, 7.72], [4.153, 4.334, 8.175], [3.503, 3.607, 12.135], [5.995, 3.208, 6.166], [0.04, 7.7, 5.711], [4.352, 5.691, 7.316], [1.127, 7.323, 11.972], [1.397, 7.557, 15.691], [7.597, 3.036, 6.06], [9.241, 5.176, 5.822], [2.964, 10.209, 9.274], [1.173, 9.028, 14.978], [7.847, 7.949, 10.927], [9.753, 3.099, 7.532], [5.976, 4.495, 15.782], [5.626, 4.54, 5.301], [3.855, 8.33, 7.615], [4.02, 8.399, 5.985], [4.667, 7.1, 5.249], [5.421, 1.825, 5.562], [1.115, 1.322, 7.741], [5.779, 2.679, 11.351], [2.792, 3.655, 7.576], [5.012, 0.698, 7.912], [2.661, 8.774, 8.637], [3.067, 4.83, 5.181], [6.487, 8.101, 11.727], [8.626, 5.834, 8.877], [7.802, 1.711, 16.327], [8.023, 1.819, 13.541], [1.848, 1.966, 23.648], [0.514, 2.426, 14.746], [3.568, 9.987, 19.502], [6.079, 4.988, 13.156], [7.098, 8.363, 23.221], [1.847, 5.777, 22.126], [0.098, 8.364, 23.224], [0.098, 3.113, 23.223], [7.098, 6.89, 21.833], [1.883, 0.683, 19.983], [0.097, 9.615, 21.639], [4.064, 9.891, 17.62], [0.099, 1.642, 21.834], [5.349, 7.218, 23.647], [0.098, 4.365, 21.641], [7.009, 8.376, 16.215], [8.846, 9.657, 23.594], [7.228, 9.974, 17.675], [10.195, 1.759, 17.292], [4.872, 8.37, 19.677], [8.847, 1.966, 23.647], [8.819, 5.632, 20.075], [3.599, 8.363, 23.224], [7.097, 1.64, 21.833], [7.599, 3.719, 16.491], [5.347, 5.777, 22.125], [8.507, 5.311, 17.376], [2.939, 3.92, 16.189], [1.198, 3.324, 18.473], [8.116, 9.96, 15.036], [1.848, 7.216, 23.65], [5.509, 9.484, 15.055], [5.347, 0.528, 22.123], [8.848, 7.216, 23.649], [8.543, 8.303, 19.803], [8.699, 0.772, 19.983], [3.596, 4.363, 21.642], [0.011, 8.378, 19.598], [7.097, 9.614, 21.637], [3.816, 0.187, 15.902], [3.596, 9.613, 21.64], [2.389, 1.376, 16.699], [1.845, 9.658, 23.598], [1.847, 0.528, 22.124], [0.098, 6.891, 21.834], [8.848, 0.528, 22.122], [5.348, 1.967, 23.648], [5.347, 4.409, 23.6], [-0.121, 9.991, 18.467], [0.136, 6.716, 18.475], [7.098, 3.112, 23.224], [3.598, 1.641, 21.834], [5.036, 1.616, 15.407], [3.597, 6.889, 21.837], [7.096, 4.364, 21.64], [1.845, 4.408, 23.6], [7.167, 5.767, 18.981], [8.848, 5.777, 22.124], [6.77, 9.198, 19.462], [4.214, 6.149, 14.77], [2.221, 8.382, 19.562], [0.114, 1.477, 19.272], [3.559, 6.768, 19.418], [8.847, 4.406, 23.597], [5.46, 0.391, 19.997], [9.106, 0.007, 16.845], [5.348, 9.658, 23.597], [0.144, 4.851, 19.431], [6.708, 0.863, 14.726], [3.598, 3.112, 23.225], [0.259, 10.24, 15.626], [8.549, 4.181, 14.8], [3.281, 6.338, 17.48], [0.462, 2.853, 9.87], [7.485, 2.518, 19.88], [5.916, 0.411, 12.807], [1.919, 5.662, 20.066], [5.333, 5.807, 19.944], [0.714, 4.896, 16.142], [7.626, 3.741, 12.91], [9.966, 6.578, 16.39], [2.609, 9.675, 14.678], [6.687, 6.912, 14.933], [1.303, 2.818, 16.555], [2.676, 5.713, 15.82], [9.464, 3.15, 19.587], [5.172, 8.884, 13.003], [6.62, 7.434, 17.982], [9.911, 0.762, 13.738], [10.03, 6.424, 14.048], [0.178, 8.906, 13.66], [-0.007, 4.376, 14.042]]}, "run_times": ["melt and quench of 2 cells with the learned potential PET-MAD, 64 runs (166 atoms): 2,047 to 6,101 s each on 4 vCPUs (AMD EPYC, Intel Xeon).", "r²SCAN relaxation, 128 runs (166 atoms): 127 to 1,337 s each on 16 vCPUs (AMD EPYC, Intel Xeon).", "HSE06 single point, 4 runs (166 atoms): 655 to 1,292 s each on 16 vCPUs (AMD EPYC, Intel Xeon)."]}